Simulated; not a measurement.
{"formula": "Mg2AgGa5", "space_group": "I4/mmm", "property": "relaxed structure and formation energy", "method": {"name": "r²SCAN", "program": "dft", "known_error": "On alloys and other crystals with few anions or none in our tests, it missed measured formation enthalpies by 0.05 eV per atom and volumes by 1.5% on average. Its competing phases and elements may have used any of our builds. Put on one zero, their energies agreed within 0.13 meV per atom in nine of ten, but about one magnetic run in fifty ended in another state."}, "notes": ["A learned potential took the relaxation's first steps, and DFT finished it. No distortion of lower symmetry was looked for, except any that an order of spins or orbitals brings, so the crystal may be unstable against one.", "The hull is built from a list of measured and predicted phases of these elements, in the same method. Most of those were relaxed by a learned potential and then loosely by DFT, which in a few left the potential's cell as it was.", "In our tests the cohesive energies of 22 transition metals missed by 0.4 eV per atom on average, and a compound carries its elements' errors in proportion.", "The states at the Fermi level are averaged over about 0.1 eV.", "A label such as Ga1 counts that element's sites, in the structure's order.", "The formation energy is relative to hcp Mg, fcc Ag and α-Ga.", "Our list of phases has no other structure of this formula, so none was compared."], "caution": "Some of these results are doubtful; see the notes after them.", "structure": {"cell": {"a": 5.123, "c": 11.24}, "sites": [["Mg", "4e", 0, 0, 0.2512], ["Ag", "2a", 0, 0, 0], ["Ga", "2b", 0, 0, 0.5], ["Ga", "8g", 0, 0.5, 0.1195]], "relaxed_in": "r²SCAN", "before_relaxation": {"source": "a calculated one from the Alexandria database", "space_group": "I4/mmm", "cell": {"a": 5.234, "c": 11.2}, "sites": [["Mg", "4e", 0, 0, 0.2506], ["Ag", "2a", 0, 0, 0], ["Ga", "2b", 0, 0, 0.5], ["Ga", "8g", 0, 0.5, 0.1197]]}}, "values": {"formation_energy_eV_per_atom": 0.016, "energy_above_hull_meV_per_atom": 138, "cohesive_energy_eV_per_atom": 2.54, "band_gap_eV": 0.0, "states_at_fermi_level_per_eV_per_atom": 0.39, "unenhanced_sommerfeld_coefficient_mJ_per_K2_per_mol_of_atoms": 0.91, "density_g_per_cm3": 5.69, "volume_Å3_per_atom": 18.43, "magnetic_order": "none", "dimensions_of_bonding": 3, "is_polar": false, "nearest_neighbours_Å": {"Ga–Ga": 2.69, "Mg–Ga": 2.8, "Mg–Ag": 2.82}, "neighbours": {"Mg": "9 Ga (1 at 2.80, 4 at 2.94 and 4 at 2.96 Å) and 1 Ag at 2.82 Å", "Ag": "2 Mg at 2.82 Å and 8 Ga at 2.89 Å", "Ga1": "2 Mg at 2.80 Å and 8 Ga at 2.89 Å", "Ga2": "4 Ga (1 at 2.69, 2 at 2.89 and 1 at 2.93 Å), 2 Ag at 2.89 Å and 4 Mg (2 at 2.94 and 2 at 2.96 Å)"}, "shortest_distances_of_other_pairs_Å": {"Mg–Mg": 3.62}, "lowest_mixture_of_other_formulas": [{"formula": "Mg2Ga5", "space_group": "I4/mmm", "share_of_atoms": 0.831, "formation_energy_eV_per_atom": -0.137, "structure_is_from": "the Materials Project"}, {"formula": "Ag7Ga2", "space_group": "P-62m", "share_of_atoms": 0.113, "formation_energy_eV_per_atom": -0.014, "structure_is_by_analogy": true}, {"formula": "Mg2Ag6Ga", "space_group": "P4_2/mnm", "share_of_atoms": 0.056, "formation_energy_eV_per_atom": -0.114, "structure_is_from": "Alexandria"}], "energy_above_that_mixture_meV_per_atom": 138}, "notes_on_the_results": {"notes": ["In a separate calculation of its elastic constants at 0 K, a strain lowered the structure's energy, so it came out mechanically unstable. These values are for it undistorted.", "No moments survive from a start with parallel spins."]}, "run_times": {"relaxation_and_ground_state": ["The learned potential PET-MAD, first guess at the structure, which DFT may not use (8 atoms): 10 s on 4 vCPUs (AMD EPYC).", "r²SCAN single point, 4 runs (8 atoms): from 4 s (200 k-points, light settings) to 26 s (600 k-points) on 4 vCPUs, summing to 44 s.", "r²SCAN relaxation (8 atoms, 256 k-points, 8 steps): 25 s on 4 vCPUs (Intel Xeon).", "r²SCAN relaxation (8 atoms, 600 k-points, 7 steps): 8 s on 16 vCPUs (AMD EPYC).", "r²SCAN single point with band energies (8 atoms, 288 k-points, bands at 153 k-points): 35 s on 4 vCPUs (Intel Xeon).", "Together these used 9.7 vCPU-minutes."]}}